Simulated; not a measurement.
{"formula": "CoF2", "space_group": "P4_2/mnm", "property": "the elastic constants, and the bulk, shear and Young's moduli", "method": {"name": "small strains, starting from the crystal as relaxed in r²SCAN+D3", "program": "our DFT code", "run_in": "r²SCAN+D3", "as_run": ["Our DFT code strained the relaxed crystal, in r²SCAN+D3."], "in_general": "The cell is strained slightly along each independent direction, its atoms are relaxed, and the elastic constants are read from the stresses, in the ground state's own method and magnetic order. The moduli are Hill's means for a dense polycrystal at 0 K. They say how a perfect crystal gives at first, and nothing of when it yields or breaks. Our DFT code, VASP or ABINIT gives the forces and stresses, and our own scripts fit the constants to them. Outside our DFT code they also relax the atoms, and they correct VASP's stress for its cutoff."}, "notes": ["Our DFT code strained the relaxed crystal, in r²SCAN+D3."], "caution": "Some of these results are doubtful; see the notes after them.", "values": {"bulk_modulus_in_GPa": 121, "shear_modulus_in_GPa": 34, "Young's_modulus_in_GPa": 94}, "structure": {"cell": {"a": 4.65, "c": 3.181}, "sites": [["Co", "2a", 0, 0, 0], ["F", "4f", 0.3039, 0.3039, 0]], "relaxed_in": "r²SCAN+D3", "starting_structure": "a measured one from the Crystallography Open Database"}, "notes_on_the_results": {"notes": ["Elastic constants in GPa (atoms relaxed under strains of about 1%, x along a and y in the plane of a and b): C₁₁ = 131, C₁₂ = 115, C₁₃ = 99.4, C₃₃ = 213, C₄₄ = 37.7, C₆₆ = 94.1.", "A polycrystal, by Hill's mean: bulk modulus 121 GPa, shear modulus 34.1 GPa, Young's modulus 93.6 GPa, Poisson's ratio 0.37. The crystal is so anisotropic that the mean is only a rough guide, since Reuss's and Voigt's bounds put the shear modulus between 23.6 and 44.6 GPa."], "on_the_method": {"caveats": ["D3's coefficients change steeply with this crystal's size, which may have given it a false cell, energy, modulus or magnetic order."]}}, "run_times": {"this_calculation": ["Our DFT code, r²SCAN+D3 relaxation in a fixed cell for the elastic constants, 2 runs (6 atoms, 250 k-points, spin-polarised): 26 s (3 steps) and 33 s (5 steps) on 16 vCPUs (AMD EPYC).", "Our DFT code, r²SCAN+D3 relaxation in a fixed cell for the elastic constants, 3 runs (6 atoms, 250 k-points, spin-polarised): from 13 s (1 step) to 26 s (4 steps) on 4 vCPUs (AMD EPYC), summing to 63 s.", "Together these used 20 vCPU-minutes."]}}